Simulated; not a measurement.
{"formula": "C16H14INS", "space_group": "P-1", "property": "relaxed structure and formation energy", "method": {"name": "r²SCAN+rVV10", "program": "dft", "known_error": "On molecular and organic crystals with hydrogen in our tests, none with a Hubbard U, it put 14 formation energies 0.1 eV per atom below their measured enthalpies, and made volumes 5% too small, on average. Its competing phases and elements may have used any of our builds. Put on one zero, their energies agreed within 0.13 meV per atom in nine of ten, but about one magnetic run in fifty ended in another state."}, "notes": ["The values with spin–orbit coupling rest on a further run, with no atom moved. All the others leave it out.", "The hull is built from a list of measured and predicted phases of these elements, in the same method. Most of those were relaxed by a learned potential and then loosely by DFT, which in a few left the potential's cell as it was.", "The formation energy leaves out zero-point energy, which matters with so much hydrogen.", "The cohesive energy is relative to free atoms, and not to free molecules.", "An organic compound can lie far above the hull and still keep, since its bonds change only over high barriers.", "The groups are judged by their atoms' distances, and leave out bonds to metals.", "A label such as C1 counts that element's sites, in the structure's order.", "The formation energy is relative to graphite, H₂ molecules, N₂ molecules, orthorhombic S₈ and solid I₂.", "Our list of phases has no other structure of this formula, so none was compared.", "With spin–orbit coupling a gap in r²SCAN+rVV10 is usually too narrow, so it needn't be nearer the real one than the gap without."], "caution": "Some of these results are doubtful; see the notes after them.", "values": {"formation_energy_eV_per_atom": -0.001, "energy_above_hull_meV_per_atom": 187, "cohesive_energy_eV_per_atom": 5.01, "band_gap_eV": 1.48, "gap_is_direct": false, "least_direct_gap_eV": 1.57, "density_g_per_cm3": 1.76, "volume_Å3_per_atom": 10.87, "magnetic_order": "none", "formation_energy_with_spin_orbit_eV_per_atom": 0.0, "band_gap_with_spin_orbit_eV": 1.3, "least_direct_gap_with_spin_orbit_eV": 1.36, "covalent_groups_of_non_metals_per_formula_unit": {"C16H14NS": 1}, "dimensions_of_bonding": 0, "is_polar": false, "nearest_neighbours_Å": {"C–H": 1.08, "C–C": 1.36, "C–N": 1.36, "C–S": 1.7, "H–I": 2.89}, "neighbours": {"C1, C4, C5, C9, C10, C11, C12, C13, C14 and C15": "1 H at 1.08 to 1.09 Å and 2 C at 1.36 to 1.43 Å (C–C–C 112 to 125°)", "C2 and C7": "1 N at 1.36 to 1.39 Å and 2 C at 1.40 to 1.43 Å", "C3": "3 C (2 at 1.41 and 1 at 1.42 Å)", "C6": "3 H at 1.09 Å and 1 N at 1.47 Å", "C8": "1 H at 1.08 Å, 1 C at 1.38 Å and 1 S at 1.70 Å (C–C–S 112°)", "C16": "2 C at 1.39 and 1.42 Å (125° apart) and 1 S at 1.74 Å", "H1, H2, H3, H4, H5, H6, H7, H8, H9, H10, H11, H12, H13 and H14": "1 C at 1.08 to 1.09 Å", "N": "3 C (1 at 1.36, 1 at 1.39 and 1 at 1.47 Å)", "S": "2 C at 1.70 and 1.74 Å (92° apart)", "I": "4 H at 2.89 to 3.02 Å"}, "lowest_mixture_of_other_formulas": [{"formula": "C", "share_of_atoms": 0.409}, {"formula": "CH4", "space_group": "I-43m", "share_of_atoms": 0.379, "formation_energy_eV_per_atom": -0.258, "structure_is_from": "the Materials Project"}, {"formula": "NH4I", "space_group": "P4/nmm", "share_of_atoms": 0.182, "formation_energy_eV_per_atom": -0.499, "structure_is_from": "the Materials Project"}, {"formula": "S", "share_of_atoms": 0.03}], "energy_above_that_mixture_meV_per_atom": 187}, "structure": {"cell": {"a": 7.824, "b": 9.612, "c": 10.541, "alpha": 98.67, "beta": 93.64, "gamma": 112.59}, "sites": [["C", "2i", 0.0306, 0.26, 0.1724], ["C", "2i", 0.0496, 0.059, 0.2816], ["C", "2i", 0.1084, 0.2172, 0.277], ["C", "2i", 0.1067, 0.8487, 0.9172], ["C", "2i", 0.1293, 0.0158, 0.3838], ["C", "2i", 0.1365, 0.2124, 0.8151], ["C", "2i", 0.1717, 0.0061, 0.9097], ["C", "2i", 0.2055, 0.5643, 0.6677], ["C", "2i", 0.2413, 0.3279, 0.376], ["C", "2i", 0.2461, 0.6904, 0.6097], ["C", "2i", 0.2601, 0.1272, 0.4789], ["C", "2i", 0.3158, 0.2837, 0.4764], ["C", "2i", 0.3244, 0.1206, -0.0018], ["C", "2i", 0.3874, 0.8221, 0.6851], ["C", "2i", 0.397, 0.0933, 0.1079], ["C", "2i", 0.4557, 0.7958, 0.7999], ["H", "2i", 0.0152, 0.2285, 0.7753], ["H", "2i", 0.0799, 0.3809, 0.167], ["H", "2i", 0.0891, 0.8968, 0.3907], ["H", "2i", 0.1007, 0.4497, 0.6332], ["H", "2i", 0.1723, 0.8151, 0.994], ["H", "2i", 0.1796, 0.6869, 0.5154], ["H", "2i", 0.1748, 0.2752, 0.9143], ["H", "2i", 0.2544, 0.2561, 0.7609], ["H", "2i", 0.2814, 0.4478, 0.3695], ["H", "2i", 0.3222, 0.0938, 0.5576], ["H", "2i", 0.342, 0.9802, 0.1336], ["H", "2i", 0.3876, 0.2339, 0.9753], ["H", "2i", 0.4187, 0.3675, 0.5533], ["H", "2i", 0.4439, 0.9346, 0.6593], ["N", "2i", 0.0859, 0.0486, 0.8152], ["S", "2i", 0.3403, 0.6051, 0.8129], ["I", "2i", 0.3219, 0.71, 0.2308]], "relaxed_in": "r²SCAN+rVV10", "before_relaxation": {"source": "a measured one from the Crystallography Open Database", "space_group": "P-1", "cell": {"a": 7.824, "b": 9.691, "c": 10.763, "alpha": 97.52, "beta": 95.34, "gamma": 112.76}, "sites": [["C", "2i", 0.0267, 0.2588, 0.1713], ["C", "2i", 0.0473, 0.0595, 0.2805], ["C", "2i", 0.1062, 0.2157, 0.2751], ["C", "2i", 0.1112, 0.8491, 0.9184], ["C", "2i", 0.1289, 0.0162, 0.3825], ["C", "2i", 0.1413, 0.2112, 0.8138], ["C", "2i", 0.1745, 0.0058, 0.9105], ["C", "2i", 0.2054, 0.5679, 0.665], ["C", "2i", 0.2405, 0.3261, 0.3733], ["C", "2i", 0.2423, 0.6909, 0.607], ["C", "2i", 0.26, 0.1266, 0.4766], ["C", "2i", 0.3158, 0.282, 0.4731], ["C", "2i", 0.3282, 0.1203, 0.0008], ["C", "2i", 0.3842, 0.8279, 0.678], ["C", "2i", 0.395, 0.0929, 0.1109], ["C", "2i", 0.4556, 0.7964, 0.7954], ["H", "2i", 0.0345, 0.225, 0.7756], ["H", "2i", 0.0686, 0.3609, 0.1643], ["H", "2i", 0.0945, 0.9137, 0.3862], ["H", "2i", 0.115, 0.4715, 0.6294], ["H", "2i", 0.1644, 0.8198, 0.9855], ["H", "2i", 0.1797, 0.6855, 0.5276], ["H", "2i", 0.181, 0.2677, 0.8991], ["H", "2i", 0.2418, 0.2471, 0.7655], ["H", "2i", 0.2781, 0.4289, 0.3703], ["H", "2i", 0.3128, 0.0975, 0.5441], ["H", "2i", 0.3399, 0.9946, 0.1273], ["H", "2i", 0.3838, 0.2174, 0.9822], ["H", "2i", 0.4034, 0.3548, 0.5382], ["H", "2i", 0.4248, 0.9224, 0.6532], ["N", "2i", 0.0896, 0.0476, 0.8159], ["S", "2i", 0.3407, 0.608, 0.8086], ["I", "2i", 0.319, 0.7096, 0.2302]]}}, "measured": ["Measured at 100 K: a = 7.824 Å, b = 9.691 Å, c = 10.763 Å, α = 97.52°, β = 95.34° and γ = 112.76° (Ruanwas et al., Acta Crystallographica E, 2008; COD 2219069). The relaxed volume is 2.7% smaller. In the measured cell, the relaxed fractional coordinates put every atom but H within 0.11 Å of its measured place, and every H within 0.21 Å. A measured place of H is often rough, above all where it was found with X-rays, which hardly see H and put it too near the atom that it is bonded to."], "notes_on_the_results": {"notes": ["DFT reaches this structure both by itself and after a learned potential has taken the relaxation's first steps. No distortion of lower symmetry was looked for, except any that an order of spins or orbitals brings, so the crystal may be unstable against one.", "The strongest bonds, judged by their lengths, form separate C₁₆H₁₄NS groups and single I atoms, and the shortest contact between those is H–H at 2.33 Å. That joins two of one kind of part, and not parts of different kinds. Between atoms other than H it is C–C at 3.25 Å.", "No moments survive from a start with parallel spins.", "The band gap is indirect, from the zone-boundary point k = (0, 0, 0.5) to the zone-boundary point k = (0.5, −0.5, 0). The least direct gap lies at the zone-boundary point k = (0.5, −0.5, 0). Here k is in the reciprocal axes of the conventional cell.", "In our tests on crystals of molecules, so narrow a gap in r²SCAN+rVV10 was typically 25 to 40% narrower than HSE06's, which may itself be too narrow."]}, "run_times": {"relaxation_and_ground_state": ["The learned potential PET-MAD, first guess at the structure, which DFT may not use (66 atoms): 42 s on 4 vCPUs (Intel Xeon).", "r²SCAN+rVV10 single point, 3 runs (66 atoms): from 9 s (12 k-points) to 30 s (12 k-points, spin-polarised) on 16 vCPUs (Intel Xeon), summing to 58 s.", "r²SCAN+rVV10 relaxation, 5 runs (66 atoms): from 12 s (18 k-points, 2 steps) to 48 s (12 k-points, 14 steps) on 16 vCPUs, summing to 2.3 min.", "r²SCAN+rVV10 single point with band energies, 2 runs (66 atoms, 18 k-points): 12 s (bands at 30 k-points) and 36 s (bands at 66 k-points) on 16 vCPUs.", "r²SCAN+rVV10+SOC single point with band energies, 2 runs (66 atoms, 12 k-points): 33 s (bands at 12 k-points) and 78 s (with a search for the band edges over many further k-points) on 16 vCPUs (Intel Xeon).", "Together these used 97 vCPU-minutes."]}}